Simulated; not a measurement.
{"formula": "Y4GaTe2Se", "space_group": "P2/m", "property": "optical response and colour of a metal", "method": {"name": "r²SCAN+rVV10", "program": "dft", "known_error": "In our tests on 21 metals, its reflectance near 633 nm missed the measured one by 4 percentage points in the median, but by 19 to 28 in copper, TiN and AuAl₂, and in an earlier test by 38 in VN."}, "notes": ["The spectrum is that of independent particles, without local fields or spin–orbit coupling. The free electrons' damping isn't calculated, but taken as 0.1 eV. The transitions between bands are smeared by 0.1 eV, and their lifetimes, which would smooth peaks and dips, are left out.", "A reflectance is a flat surface's at normal incidence, and the colour is that of its mirror reflection in daylight. They and ε are means over polarisations. The film is free-standing and has that mean ε, and the sunlight is AM1.5G. The sphere is far smaller than the wavelength, and a value for a range is a mean over photon energy. The dip is the lowest clear local minimum from 390 to 750 nm, and its place is only rough.", "The lowest plasmon is taken as the first energy at which ε₁ rises through zero with an ε₂ under 2, or under 5 if that zero is sharp. The strongest peak of energy loss can lie far higher. Over 8 eV ε₁ often grazes zero, so the plasmon can be many eV wide, and another zero could have counted. Its energy hasn't been tested against measurement."], "structure": {"cell": {"a": 7.306, "b": 4.199, "c": 7.436, "beta": 108.89}, "sites": [["Y", "2m", 0.2489, 0, 0.777], ["Y", "2n", 0.2334, 0.5, 0.2232], ["Ga", "1a", 0, 0, 0], ["Te", "1f", 0, 0.5, 0.5], ["Te", "1g", 0.5, 0, 0.5], ["Se", "1e", 0.5, 0.5, 0]], "relaxed_in": "r²SCAN+rVV10", "starting_structure": "a calculated one from the Alexandria database"}, "values": {"unscreened_plasma_energy_of_free_electrons_eV": 3.3, "least_unscreened_plasma_energy_over_polarisations_eV": 3.0, "polarisation_of_plasmon_and_onset": "in the direction in which the crystal conducts best", "lowest_plasmon_eV": 15.49, "interband_onset_eV": null, "reflectance_percent": {"450 nm": 28, "550 nm": 30, "633 nm": 34, "650 nm": 35}, "permittivity_at_633_nm": {"ε1": 2.2, "ε2": 7.8}, "dip_in_reflectance": {"wavelength_nm": 400, "reflectance_percent": 27}, "interband_ε2": {"0.5 eV": 9.6, "0.75 eV": 13, "1 eV": 17, "1.25 eV": 13, "1.5 eV": 11, "2 eV": 7.5, "3 eV": 6.2, "5 eV": 8.6}, "colour_CIELAB": {"L*": 62, "a*": 2, "b*": 3, "C*": 3}, "sunlight_absorbed_by_an_opaque_piece_percent": 60, "daylight_through_a_10_nm_film_percent": 50, "width_of_hyperbolic_range_eV": 0.0, "absorption_of_a_small_sphere_in_water_um2_per_um3": {"400 to 700 nm": 18, "700 to 1350 nm": 10}, "mean_interband_ε2_from_800_to_2500_nm": 13}, "ground_state": {"method": "r²SCAN+rVV10", "program": "dft", "energy_above_hull_meV_per_atom": 5, "magnetic_order": "none"}, "notes_on_the_results": {"notes": ["The free electrons' plasma energy is 3.30 eV (3.4 along b, 3.4 at 16° from a and 3.0 at 35° from c). The plasmon is given for light polarised in the direction in which the crystal conducts best. That polarisation's ε₁ first rises through zero at 1.58 eV, but with an ε₂ of 9.6 that is too damped to count as a plasmon. The lowest zero that is sharp, or has little loss, is the plasmon at 15.49 eV.", "Up to 8 eV, the mean ε₂ of the transitions between bands has local peaks of 17 at 1.0 eV and 8.6 at 4.8 eV. For light polarised in the direction in which the crystal conducts best, the ε₂ of the transitions between bands is already over 1 at 0.3 eV, the lowest energy that is looked at, so no onset is given. A clear window, in which it stays under 1 just above the plasmon, is looked for only where the plasmon lies under 5 eV.", "At 633 nm, depending on the polarisation, the reflectance runs from 32 to 36%, a contrast of 4 points.", "The absorption of a small sphere of it in water has no strong, clear peak between 0.5 and 5 eV, but rises to 42 μm² per μm³ by 5 eV. The sphere's plasmon needs ε₁ near −3.5 and a small ε₂.", "From 0.63 eV to 1.58 eV, ε₁ is negative for one polarisation and positive for another, and that is the widest of several such stretches. But to count as hyperbolic it has to be larger in size than ε₂ in both, and no such range is 0.05 eV wide. Within that stretch it comes nearest at 0.72 eV, where ε is −8.5 + 19i along b and 5.4 + 12i at 4° from c."]}, "run_times": {"this_property": ["r²SCAN+rVV10 single point with independent-particle optics (8 atoms, 294 k-points, 147-point k-mesh for the optics, 134 bands, k·p interpolation between the k-points): 50 s on 16 vCPUs (Intel Xeon)."]}}